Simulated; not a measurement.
{"formula": "Ti2Fe2RhIrGa2", "space_group": "P-4m2", "property": "relaxed structure and formation energy", "method": {"name": "r²SCAN", "program": "dft", "known_error": "On magnetic metals in our tests, it missed measured formation enthalpies by 0.08 eV per atom and volumes by 2% on average. Its competing phases and elements may have used any of our builds. Put on one zero, their energies agreed within 0.13 meV per atom in nine of ten, but about one magnetic run in fifty ended in another state."}, "notes": ["A learned potential took the relaxation's first steps, and DFT finished it. No distortion of lower symmetry was looked for, except any that an order of spins or orbitals brings, so the crystal may be unstable against one.", "The values with spin–orbit coupling rest on a further run, with no atom moved and the spins started along c. All the others leave it out.", "The hull is built from a list of measured and predicted phases of these elements, in the same method. Most of those were relaxed by a learned potential and then loosely by DFT, which in a few left the potential's cell as it was.", "In our tests the cohesive energies of 22 transition metals missed by 0.4 eV per atom on average, and a compound carries its elements' errors in proportion.", "A label such as Fe1 counts that element's sites, in the structure's order.", "Our list of phases has no other structure of this formula, so none was compared.", "r²SCAN puts the magnetic metals Cr, Fe and Co too low in energy beside many of their compounds, so one that has been made can seem unstable, most of all where that element is among its competing phases. In our tests, the formation energies of CoSb, Co₂P, Zr₂Co, HfCo₂, FeGe, FeSi and Cr₃Si lay about 0.1 to 0.2 eV per atom above measured ones, but those of Pt's alloys with Cr or Fe (CrPt₃, FePt, FePt₃ and Fe₃Pt) lay about as far below."], "caution": "Some of these results are doubtful; see the notes after them.", "structure": {"cell": {"a": 4.205, "c": 5.947}, "sites": [["Ti", "2g", 0, 0.5, 0.2492], ["Fe", "1a", 0, 0, 0], ["Fe", "1c", 0.5, 0.5, 0.5], ["Rh", "1b", 0.5, 0.5, 0], ["Ir", "1d", 0, 0, 0.5], ["Ga", "2g", 0, 0.5, 0.7525]], "relaxed_in": "r²SCAN", "before_relaxation": {"source": "a calculated one from the Open Quantum Materials Database", "space_group": "P-4m2", "cell": {"a": 4.229, "c": 5.981}, "sites": [["Ti", "2g", 0, 0.5, 0.2489], ["Fe", "1a", 0, 0, 0], ["Fe", "1c", 0.5, 0.5, 0.5], ["Rh", "1b", 0.5, 0.5, 0], ["Ir", "1d", 0, 0, 0.5], ["Ga", "2g", 0, 0.5, 0.7514]]}}, "values": {"formation_energy_eV_per_atom": -0.598, "energy_above_hull_meV_per_atom": 50, "cohesive_energy_eV_per_atom": 5.22, "band_gap_eV": 0.0, "states_at_fermi_level_per_eV_per_atom": 0.03, "unenhanced_sommerfeld_coefficient_mJ_per_K2_per_mol_of_atoms": 0.06, "density_g_per_cm3": 10.14, "volume_Å3_per_atom": 13.15, "magnetic_order": "antiferromagnetic", "kind_of_order_is_decided_in_this_method": true, "net_moment_μB_per_formula_unit": 0.0, "formation_energy_with_spin_orbit_eV_per_atom": -0.594, "band_gap_with_spin_orbit_eV": 0.0, "states_at_fermi_level_with_spin_orbit_per_eV_per_atom": 0.02, "dimensions_of_bonding": 3, "is_polar": false, "nearest_neighbours_Å": {"Fe–Ga": 2.57, "Rh–Ga": 2.57, "Ti–Fe": 2.57, "Ti–Ir": 2.58}, "neighbours": {"Ti": "4 Fe (2 at 2.57 and 2 at 2.58 Å), 2 Rh at 2.57 Å, 2 Ir at 2.58 Å and 6 Ga (1 at 2.95, 4 at 2.97 and 1 at 2.99 Å)", "Fe1": "4 Ga at 2.57 Å, 4 Ti at 2.57 Å, 4 Rh at 2.97 Å and 2 Ir at 2.97 Å", "Fe2": "4 Ti at 2.58 Å, 4 Ga at 2.58 Å, 4 Ir at 2.97 Å and 2 Rh at 2.97 Å", "Rh": "4 Ga at 2.57 Å, 4 Ti at 2.57 Å and 6 Fe at 2.97 Å", "Ir": "4 Ti at 2.58 Å, 4 Ga at 2.58 Å and 6 Fe at 2.97 Å", "Ga": "4 Fe (2 at 2.57 and 2 at 2.58 Å), 2 Rh at 2.57 Å, 2 Ir at 2.58 Å and 6 Ti (1 at 2.95, 4 at 2.97 and 1 at 2.99 Å)"}, "lowest_mixture_of_other_formulas": [{"formula": "Ti3RhIr2Ga3", "space_group": "P-62m", "share_of_atoms": 0.562, "formation_energy_eV_per_atom": -0.873, "structure_is_from": "OQMD"}, {"formula": "Rh2TiGa", "space_group": "I4/mmm", "share_of_atoms": 0.125, "formation_energy_eV_per_atom": -0.951, "structure_is_from": "OQMD"}, {"formula": "Fe", "share_of_atoms": 0.125}, {"formula": "Fe5Ga", "space_group": "C2/m", "share_of_atoms": 0.094, "formation_energy_eV_per_atom": -0.09, "structure_is_by_analogy": true}, {"formula": "Ti2Fe3Ga", "space_group": "P6_3/mmc", "share_of_atoms": 0.094, "formation_energy_eV_per_atom": -0.316, "structure_is_by_analogy": true}], "energy_above_that_mixture_meV_per_atom": 50}, "notes_on_the_results": {"notes": ["The states at the Fermi level are averaged over about 0.1 eV. Its bands overlap so little that this average may be what gives it most of them, so they and the Sommerfeld coefficient are only rough.", "The formation energy is relative to ω-Ti (lower in r²SCAN than its usual form), ferromagnetic bcc Fe, fcc Rh, fcc Ir and α-Ga.", "Only some starts reach its moments, and DFT often gives such a metal moments that the real one lacks, so this one's may not be real.", "Any gap is under 0.05 eV, as the valence and conduction bands touch or nearly do. They are at most 0.01 eV apart.", "With spin–orbit coupling it has no gap, as the valence and conduction bands touch."]}, "run_times": {"relaxation_and_ground_state": ["The learned potential PET-OMat, first guess at the structure, which DFT may not use (8 atoms): 9 s on 4 vCPUs (AMD EPYC).", "r²SCAN single point, 14 runs: from 10 s (8 atoms, 288 k-points, light settings) to 67 s (16 atoms, 144 k-points, spin-polarised, light settings) on 4 vCPUs (AMD EPYC), summing to 6.4 min.", "r²SCAN single point, 5 runs (16 atoms, spin-polarised): from 13 s (128 k-points, light settings) to 82 s (432 k-points) on 16 vCPUs (AMD EPYC), summing to 2.5 min.", "r²SCAN relaxation, 9 runs (spin-polarised): from 14 s (8 atoms, 288 k-points, 7 steps) to 80 s (16 atoms, 144 k-points, 10 steps) on 16 vCPUs (AMD EPYC), summing to 5.0 min.", "r²SCAN single point, 2 runs (8 atoms, 256 k-points, spin-polarised, light settings): 41 to 53 s each on 4 vCPUs (AMD EPYC).", "r²SCAN single point with band energies, 4 runs (16 atoms, 432 k-points, spin-polarised): from 91 s (bands at 188 k-points) to 2.4 min (bands at 277 k-points) on 16 vCPUs (AMD EPYC), summing to 7.8 min.", "r²SCAN single point with density of states (16 atoms, 96 k-points, 768-point k-mesh for the density of states, spin-polarised): 46 s on 16 vCPUs (AMD EPYC).", "r²SCAN+SOC single point with density of states, 2 runs (16 atoms, 96 k-points, 768-point k-mesh for the density of states): 7.5 to 8.3 min each on 16 vCPUs (AMD EPYC).", "r²SCAN+SOC single point with band energies, 2 runs (16 atoms, 96 k-points, bands at 11 k-points): 49 to 54 s each on 16 vCPUs (AMD EPYC).", "Together these used 9.5 vCPU-hours."]}}